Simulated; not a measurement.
{"formula": "Mg14FeVO16", "space_group": "P4/mmm", "property": "effective masses", "method": {"name": "r²SCAN+U without spin–orbit coupling or phonons, as the bare bands' conductivity masses, averaged over each edge's carriers at 300 K", "program": "The DFT code and BoltzTraP2 26.3.1"}, "notes": ["A carrier's mass is the harmonic mean over directions.", "The distance to the next band is the least at one k-point, among the states within 0.1 eV of the edge.", "The moments are held in their order, which a real crystal may have lost at 300 K. Another order, even of nearly the same energy, can halve or double a heavy mass.", "Values are capped at 50 mₑ. A heavier mass is only rough, and the interpolation's noise can make it far too light.", "The calculated cell is nearly 32 copies of a smaller one. That folds the bands, so the next band can be the same one, brought from another wavevector.", "These masses can depend strongly on the U, and with the same U two codes differed by a quarter in one of our tests. Real carriers in such a crystal may hop as small polarons, which are left out.", "The remaining notes are on the crystal's structure and ground state.", "In our tests on oxides, the gap in r²SCAN with a U missed measured ones by 0.5 eV on average, and was about as often too wide as too narrow.", "r²SCAN+U can choose the wrong magnetic order, or give one to a crystal that really has none."], "caution": "Some of these results are doubtful; see the notes after them.", "structure": {"cell": {"a": 8.462, "c": 4.21}, "sites": [["Mg", "2e", 0, 0.5, 0.5], ["Mg", "4k", 0.2494, 0.2494, 0.5], ["Mg", "4l", 0.2526, 0, 0], ["Mg", "4n", 0.2494, 0.5, 0], ["Fe", "1b", 0, 0, 0.5], ["V", "1d", 0.5, 0.5, 0.5], ["O", "1a", 0, 0, 0], ["O", "1c", 0.5, 0.5, 0], ["O", "2f", 0, 0.5, 0], ["O", "4j", 0.2497, 0.2497, 0], ["O", "4m", 0.2556, 0, 0.5], ["O", "4o", 0.2459, 0.5, 0.5]], "relaxed_in": "r²SCAN+U (U = 2.5 eV on Fe and 1 eV on V)", "starting_structure": "a calculated one from the Materials Project"}, "values": {"electron_mass_mₑ": "over 50", "electron_masses_by_direction_mₑ": {"in the ab plane": "over 50", "along c": 37}, "electron_density_of_states_mass_mₑ": 27, "effective_density_of_conduction_states_at_300_K_per_cm3": 3.6e+21, "distance_to_the_next_conduction_band_of_its_spin_eV": 0.0, "hole_mass_mₑ": "over 50", "hole_masses_by_direction_mₑ": {"in the ab plane": "over 50", "along c": 29}, "hole_density_of_states_mass_mₑ": 27, "effective_density_of_valence_states_at_300_K_per_cm3": 3.6e+21, "distance_to_the_next_valence_band_of_its_spin_eV": 0.0}, "ground_state": {"method": "r²SCAN+U", "program": "dft", "energy_above_hull_meV_per_atom": 30, "magnetic_order": "antiferromagnetic"}, "notes_on_the_results": {"notes": ["Electrons: 870 mₑ in the ab plane and 37.2 along c, with a harmonic mean of 100. Their density-of-states mass, with all bands and valleys, is 27.4 mₑ. At the edge's own wavevector, the next band of its spin lies 0.01 eV higher. Among the states within 0.1 eV of the edge, that vertical distance falls to zero.", "Holes: 310 mₑ in the ab plane and 29.2 along c, with a harmonic mean of 74. Their density-of-states mass, with all bands and valleys, is 27.4 mₑ. Two bands of one spin meet at the edge, to within 5 meV.", "A check of the slopes at some points suggests that the interpolation makes the holes about 14% too heavy.", "The remaining notes are on the crystal's structure and ground state.", "The lowest calculated mixture of competing phases rests on the fitted energy of Fe, with which that metal's compounds are usually off by 0.1 eV for each of its atoms, and seldom by over 0.3. Alloys and other metal-rich compounds of Fe are left out in r²SCAN+U, and one of them might lower the mixture."], "on_the_method": {"known_error": "We have no test on magnets or on bands as narrow as its electrons' and holes', whose masses depend strongly on the functional and the U, and whose real carriers often hop as small polarons."}}, "run_times": {"this_property": ["r²SCAN+U single point with band energies, 5 runs (64 atoms, 5×5×5 k-mesh, spin-polarised): from 65 s (bands at 18 k-points) to 7.8 min (bands at 320 k-points) on 16 vCPUs, summing to 17 min.", "BoltzTraP2, band interpolation and Boltzmann transport (64 atoms, 12 bands, 64 irreducible k-points): 4 s on 4 vCPUs (AMD EPYC).", "Together these used 4.6 vCPU-hours."]}}